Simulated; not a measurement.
{"material": "amorphous In₆₄Zn₂₁Ga₉Sn₆ oxide", "nominal_atomic_percent": {"Ga": 3.71, "In": 26.39, "O": 58.76, "Sn": 2.47, "Zn": 8.66}, "how_its_cells_were_made": "The learned potential PET-MAD-S 1.6 cooled 6 melts of about 100 atoms (starting temperature 3000 to 3400 K) at 65 to 200 K/ps, with its pressure corrected to DFT's, to 45% of their starting temperature, and then to 300 K in a few ps. VASP, in r²SCAN+rVV10 without spin, then relaxed each glass's atoms and volume at 0 K. Springs kept the hot anions from pairing. So fast a quench leaves more disorder than a real glass has, and the composition may really crystallise or unmix.", "cell": "Number 3 of 6. One cell's values scatter about the glass's.", "atoms_in_the_cell": {"Ga": 4, "In": 26, "O": 57, "Sn": 2, "Zn": 8}, "structure": {"method": "A learned potential's quench, last relaxed in r²SCAN+rVV10 by our DFT code.", "cubic_cell_side_angstrom": 10.831, "positions_angstrom": {"Ga": [[8.68, 5.71, 7.49], [2.56, 6.59, 3.35], [0.69, 5.48, 5.63], [6.42, 9.44, 4.64]], "In": [[5.63, 7.31, 1.95], [5.13, 4.38, 3.29], [4.31, 9.99, 6.74], [10.48, 10.3, 2.3], [1.23, 1.63, 7.55], [3.13, 4.57, 0.38], [9.45, 2.41, 10.28], [8.56, 7.07, 10.13], [8.91, 7.41, 2.36], [5.95, 4.54, 8.18], [5.16, 1.63, 1.28], [3.31, 3.74, 6.08], [1.94, 9.72, 9.03], [9.78, 10.09, 9.91], [6.83, 1.41, 8.62], [8.28, 2.22, 2.64], [0.74, 2.2, 4.34], [1.58, 8.73, 5.78], [8.14, 5.06, 4.77], [10.6, 4.69, 1.73], [0.74, 4.67, 8.89], [7.16, 8.36, 7.44], [9.28, 0.26, 5.72], [5.0, 9.91, 10.01], [3.72, 0.88, 4.26], [6.69, 4.45, 0.34]], "O": [[10.4, 2.94, 8.52], [3.72, 5.58, 4.33], [2.38, 1.66, 5.64], [5.34, 2.54, 7.43], [6.37, 5.92, 3.99], [4.65, 2.83, 4.62], [6.9, 8.63, 3.06], [1.16, 8.71, 1.79], [4.76, 5.48, 1.47], [0.3, 2.9, 2.53], [10.55, 1.86, 6.09], [0.49, 8.5, 9.82], [8.58, 8.7, 8.9], [9.62, 0.85, 3.68], [1.28, 7.0, 4.67], [3.2, 0.38, 8.15], [4.39, 5.45, 7.01], [2.38, 6.22, 9.93], [7.9, 9.58, 5.74], [5.9, 9.98, 8.16], [0.38, 0.15, 8.64], [7.04, 6.43, 8.58], [8.31, 0.73, 9.86], [4.42, 0.04, 2.45], [4.78, 4.09, 9.92], [1.79, 5.87, 1.83], [6.25, 3.26, 1.96], [0.99, 3.9, 0.02], [5.54, 8.3, 5.91], [3.69, 7.96, 2.68], [5.2, 1.15, 10.08], [1.69, 0.38, 2.82], [2.45, 3.27, 8.07], [3.13, 9.76, 4.96], [5.55, 0.2, 5.19], [7.54, 4.38, 6.8], [9.88, 4.83, 6.12], [7.66, 3.05, 4.41], [8.84, 3.56, 1.08], [9.07, 9.14, 0.96], [6.02, 8.74, 0.44], [7.03, 0.78, 1.86], [9.71, 5.72, 8.98], [7.42, 3.4, 9.49], [7.91, 1.46, 6.82], [3.12, 9.6, 0.0], [9.88, 8.73, 3.58], [9.5, 5.64, 3.31], [1.58, 4.08, 4.92], [1.38, 5.86, 7.3], [2.87, 8.46, 7.54], [10.68, 0.81, 0.57], [3.26, 2.62, 1.25], [10.63, 9.5, 6.24], [7.44, 6.38, 0.98], [10.18, 6.54, 0.73], [8.33, 6.97, 6.16]], "Sn": [[1.17, 7.28, 0.38], [2.87, 9.7, 2.04]], "Zn": [[3.97, 2.26, 8.89], [9.14, 3.03, 6.95], [3.04, 6.54, 8.0], [1.4, 1.95, 1.19], [9.43, 8.25, 5.33], [7.31, 9.86, 1.4], [6.38, 2.13, 5.64], [5.08, 6.51, 5.42]]}}, "density": {"method": "The volume that VASP's r²SCAN+rVV10 gave after the learned potential's quench.", "known_error": "It was 4% from the measured density (root mean square) in 45 oxide glasses and dense films.", "g_per_cm3": 6.45}, "thermal_conductivity": {"method": "Calculated by the harmonic theory of Allen and Feldman, in r²SCAN+rVV10 without spin, by our plane-wave PAW DFT code. That relaxed the cell's atoms again at its volume, to 0.003 eV/Å, and found its force constants by perturbation theory, at 500 eV and Γ. They were interpolated to 4×4×4 wavevectors, with the long-ranged forces of the Born charges. A mode's diffusivity sums its couplings to the others by the heat flux, and we gave that sum's delta function a Gaussian's standard deviation of 1 meV, which is four spacings of the lower half of the modes. The modes have Bose–Einstein statistics, and the structure is frozen at every temperature. Anharmonicity, the long free paths of sound waves, any electrons' heat and a film's interfaces are left out.", "known_error": "It usually reads low, and it failed its check on films. For about 55 bulk oxide glasses at room temperature, it gave a median 0.8 of the measured value, and 0.65 to 1.1 for eight in ten. About a quarter of those were measured as diffusivities, which we multiplied by our own heat capacities. For 19 oxide and nitride films the median was 0.8 too, but that range was 0.5 to 1.6, and it predicted the changes between one laboratory's films no better than assuming none. In–Zn and In–Ga–Zn oxides read 0.45 to 0.75, and no oxide of Hf or Zr could be checked. Other temperatures are nearly unchecked, and the cold values can be much lower still, as Si₃N₄'s was at 100 K.", "at_300_k_w_per_m_k": 0.789, "along_x_y_and_z_at_300_k_w_per_m_k": [0.795, 0.779, 0.792], "by_temperature_w_per_m_k": {"100 K": 0.466, "150 K": 0.599, "200 K": 0.688, "250 K": 0.748, "300 K": 0.789, "400 K": 0.837, "500 K": 0.863, "600 K": 0.879}}, "dielectric_response": {"method": "Perturbation theory in r²SCAN+rVV10 by our DFT code, on a shifted 2×2×2 mesh, with the ions' part from the harmonic modes at Γ. One soft mode can dominate that part in a cell.", "known_error": "These weren't themselves checked against measurements. In 356 oxide cells both constants were a median 2% above those of a method in VASP, whose static constant erred by about 25% against measured oxides. That one was 1.6 to 1.8 times too high for five of nine films with much La or Zr, and only 0.4 to 0.6 of the four highest measured constants, those of Nb₂O₅, SrTa₂O₆, LaLuO₃ and a bismuth borate.", "electronic_dielectric_constant": 4.4, "static_dielectric_constant": 16.3, "mean_born_charges_e": {"Ga": 2.9, "In": 3.24, "O": -2.12, "Sn": 3.85, "Zn": 2.16}}, "notes_on_the_results": {"remarks": ["1 of the 6 melts showed Bragg peaks at first, and ended amorphous only when cooled again, faster."]}, "run_times": ["r²SCAN+rVV10 relaxation, perturbation theory with a field and Allen–Feldman sums in our DFT code (97 atoms): 609 s on 16 vCPUs (AMD EPYC)."]}